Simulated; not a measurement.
{"formula": "Ca2SnO4", "space_group": "Pbam", "property": "point defect", "of": {"defect": "Li on Ca's site"}, "method": {"name": "HSE06 supercell at one k-point, with the atoms relaxed from where r²SCAN left them after a search in PBEsol, and corrected for its size, with r²SCAN's changes of energy in a larger supercell of 224 atoms", "program": "VASP 6.6.1, with our DFT code for the band gap and the permittivities, and pydefect 0.10.1 for the correction", "known_error": "Only two deep acceptors' levels were checked, which were 0.06 and 0.13 eV deeper than measured; it binds localised holes less deeply than our study in r²SCAN, by up to 2 eV in the widest gaps; those tests had no larger supercell and no relaxation in the hybrid."}, "notes": ["Charges from +3 to −1 were calculated, in a supercell of 84 atoms whose images lie 11.3 Å apart. There, at one mean-value k-point, away from Γ, VASP relaxed 36 defect structures with PBEsol, and then, with r²SCAN, the best at each charge that the defect held. A relaxation stops, often at its first step in the second functional, once it is predicted to gain under 4 meV more in the first or 8 meV in the second, and that gain is counted. One that runs out of steps may have up to 50 meV left. The size correction (after Kumagai and Oba) uses a static permittivity of 10.6 to 12.8 by axis.", "This Li has no valence electron left to give once the defect's charge is −1, so at +1 the further holes are on the host's atoms, some of which may have formed a new bond. Only the nearest neighbours are listed, so longer bonds may be left out.", "The remaining notes are on the crystal's structure and ground state.", "The gap in r²SCAN is typically 20 to 30% too narrow, by our tests."], "caution": "Some of these results are doubtful; see the notes after them.", "structure": {"cell": {"a": 5.743, "b": 9.717, "c": 3.266}, "sites": [["Ca", "4g", 0.0702, 0.3184, 0], ["Sn", "2b", 0, 0, 0.5], ["O", "4g", 0.2274, 0.0483, 0], ["O", "4h", 0.1357, 0.8073, 0.5]], "relaxed_in": "r²SCAN", "starting_structure": "a measured one from the Crystallography Open Database"}, "values": {"host_band_gap_eV": 4.54, "stable_charges": null, "transition_levels": [{"charges": "+2/+1", "above_valence_band_eV": null, "below_conduction_band_eV": null}, {"charges": "+1/-1", "above_valence_band_eV": null, "below_conduction_band_eV": null}]}, "ground_state": {"method": "r²SCAN", "program": "our DFT code", "energy_above_hull_meV_per_atom": 0, "magnetic_order": "none"}, "notes_on_the_results": {"notes": ["VASP then relaxed the perfect cell and six of the defect's structures in HSE06, on the same lattice. The perfect cell's atoms moved by up to 0.01 Å, which gained 0.03 eV, and the defect's structures were given the same moves beforehand. The valence-band top is the perfect cell's highest level, moved by r²SCAN's step from its k-point to the true top. The gap of 4.54 eV is HSE06's by our DFT code on r²SCAN's structure, plus the 0.04 eV by which relaxing widened it at the cell's k-point. These values leave out spin–orbit coupling, which hardly changes the ground state's gap.", "The study in r²SCAN has these doubts. The closed shell at a charge of +1 came out unstable beside a stable open one, from whose structure it wasn't started. So a lower form or spin of it may have been missed, and its energy and levels aren't settled. By this method a hole also traps itself in the perfect crystal, by 0.57 eV, so no more than the rest of its depth binds it to the defect. The hybrid started only from its structures, so a level beside a charge of +1 isn't settled here either.", "With r²SCAN, VASP also relaxed the states that are stable or nearly so in a larger supercell, of 224 atoms whose images lie 15.0 Å apart, and corrected them likewise. That changed their energies by +0.03 eV at +2, +0.04 eV at +1, 0.00 eV at 0 and −0.01 eV at −1. HSE06 wasn't run in that cell, and its energies at those charges are given the same changes.", "As the Fermi level rises through the gap, the defect's charge seems to go from +2 to +1, then −1. (+2/+1) isn't settled, and came out 1.07 eV above the valence-band top and 3.46 eV below the conduction-band bottom. (+1/−1) isn't settled, and came out 1.12 eV above the valence-band top and 3.42 eV below the conduction-band bottom. It takes more than one electron at once (negative U), and there the charge 0 lies 0.24 eV higher.", "Counting from the valence-band top, the study from r²SCAN's energies, in HSE06's gap of 4.50 eV on r²SCAN's structure, has (+2/0) unsettled at 0.76 eV; (0/−1) at 1.25 eV. That study's energy at a charge of 0 isn't plain r²SCAN's, whose self-interaction tends to spread a carrier. The trapped hole's energy is taken from its orbital, as calculated in the same structure without that carrier. Not all of that study's levels are settled.", "At a charge of −1, it has 7 O at 2.32 to 2.85 Å, where Ca had 7 O at 2.35 to 2.78 Å. At a charge of +1, it has 6 O at 1.95 to 2.42 Å, where Ca had 7 O at 2.35 to 2.78 Å (of which 1 O is now 2.79 Å away), and lies 0.4 Å off the site, and one O atom has moved 1.8 Å off its site. At a charge of +2, with one unpaired electron and 94% of the atoms' spin on two O, it has 6 O at 2.12 to 2.26 Å, where Ca had 7 O at 2.35 to 2.78 Å (of which 1 O is now 2.91 Å away), and lies 0.6 Å off the site, and one O atom has moved 1.8 Å off its site.", "At a charge of +3 the run of a structure that isn't among the stable ones in r²SCAN didn't finish soundly, and is left out.", "The defect's own relaxation in HSE06 gained 0.04 eV at +2, 0.04 eV at +1, 0.39 eV at 0 and 0.00 eV at −1. With self-interaction taken out, the study in r²SCAN traps a hole 1.25 eV from the valence-band top, at a charge of 0. Methods can differ by half an eV or more on such a carrier, even on one structure.", "The following capture's numbers are only for information, and aren't settled, since one of its two states isn't counted as stable. At a charge of 0 the defect can capture an electron from the conduction-band bottom, which frees 3.66 eV. The atoms then move, by 2.8 amu^½ Å in mass-weighted distance, and give 1.32 eV to phonons, so the emission peaks at 2.34 eV. Of that relaxation, 0.35 eV is the correction for the cell's size, mostly for the ions' polarisation beyond it. The motion and its forces are only those within the cell. By the forces that set off that motion, the phonons' mean energy is 50 meV, and so the Huang–Rhys factor is 26. That makes the band 0.61 eV wide at half its height in the cold, and 0.70 eV at 300 K. The two states' parabolas cross 1.0 eV up, which is the classical barrier to capture without light. Any error in HSE06's gap passes into these energies. This capture is at the level (0/−1), 0.87 eV above the valence-band top and 3.66 eV below the conduction-band bottom. That isn't among the levels above, since the state at a charge of 0 misses being stable by 0.24 eV where it comes nearest. In that state, with one unpaired electron and 78% of the atoms' spin on one O, it has 5 O at 2.12 to 2.43 Å, where Ca had 7 O at 2.35 to 2.78 Å (of which 2 O are now 2.66 to 2.92 Å away), and lies 0.4 Å off the site.", "HSE06 often makes so wide a gap too narrow, by a few tenths of an eV or, in the widest, by over 2 eV, so levels may lie further from one edge or both than is given, and one just inside the true gap may be missed."]}, "run_times": {"this_property": ["Our DFT code, r²SCAN single point (14 atoms, 60 k-points): 6 s on 4 vCPUs (Intel Xeon 6975P-C).", "Our DFT code, HSE06 single point with band energies (14 atoms, 30 k-points, bands at 7 k-points): 50 s on 16 vCPUs (AMD EPYC).", "Our DFT code, r²SCAN single point with band energies (14 atoms, 135 k-points, bands at 4 k-points): 12 s on 4 vCPUs (AMD EPYC).", "Our DFT code, r²SCAN DFPT Γ-point phonons, permittivity and Born charges with their ground state (14 atoms, 60 k-points, further k-points of its own for the field's response): 73 s on 4 vCPUs (Intel Xeon).", "pydefect, finite-size charge corrections, 54 runs: 2 to 4 s each on 4 vCPUs, summing to 2.0 min.", "Its runs, timed or not, include those on the perfect crystal, and the semilocal search for the defect's structures."]}}